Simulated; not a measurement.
{"formula": "AcSb5O12", "space_group": "R-3m", "property": "electric field gradients and quadrupole couplings", "method": {"name": "r²SCAN", "program": "dft", "known_error": "In our tests on 74 crystals, 83 quadrupole couplings of various elements lay typically 10% from the measured ones, and within 25% four times in five, though small ones can be far off."}, "notes": ["The gradients are for atoms at rest. Vzz is the tensor's principal value of largest size. A coupling is the size of eQVzz/h, for the isotope's tabulated quadrupole moment Q (Stone, IAEA, INDC(NDS)-0833, 2021). A site's number counts its element's sites in the structure's order.", "Spin–orbit coupling is left out, which can move the gradients at and beside Sb. In our tests it moved some heavy elements' by next to nothing, and Bi's in Bi₂Se₃ by over half.", "We haven't compared a gradient at Ac with measurement, so the known error doesn't cover it.", "The remaining notes are on the crystal's structure and ground state.", "The gap in r²SCAN is typically 20 to 30% too narrow, by our tests."], "structure": {"cell": {"a": 7.331, "c": 16.994}, "sites": [["Ac", "3a", 0, 0, 0], ["Sb", "6c", 0, 0, 0.3428], ["Sb", "9d", 0.5, 0, 0.5], ["O", "18h", 0.125, 0.875, 0.1357], ["O", "18h", 0.1313, 0.8687, 0.7193]], "relaxed_in": "r²SCAN", "starting_structure": "a guess, made by putting other elements into another crystal's structure, and relaxing or resizing it with learned potentials"}, "values": {"sites": {"Ac": {"Vzz_1e21_V_per_m2": 2.91, "asymmetry": 0.0}, "Sb1": {"Vzz_1e21_V_per_m2": -38.6, "asymmetry": 0.0, "Vzz_axis": "along c", "isotope": "121Sb", "quadrupole_coupling_size_MHz": 506, "highest_NQR_line_MHz": 152}, "Sb2": {"Vzz_1e21_V_per_m2": -5.2, "asymmetry": 0.35, "Vzz_axis": "at 44° to its shortest bond (to O)", "isotope": "121Sb", "quadrupole_coupling_size_MHz": 68.2, "highest_NQR_line_MHz": 20.0}, "O1": {"Vzz_1e21_V_per_m2": 11.6, "asymmetry": 0.46, "isotope": "17O", "quadrupole_coupling_size_MHz": 7.15, "highest_NQR_line_MHz": 2.07}, "O2": {"Vzz_1e21_V_per_m2": 10.6, "asymmetry": 0.53, "isotope": "17O", "quadrupole_coupling_size_MHz": 6.58, "highest_NQR_line_MHz": 1.88}}}, "ground_state": {"method": "r²SCAN", "program": "dft", "energy_above_hull_meV_per_atom": 0, "magnetic_order": "none"}, "notes_on_the_results": {"notes": ["By Löwdin's projections, Sb1's p orbital along the axis of Vzz holds 0.85 electrons, and the two across it 0.48 each on average; Sb2's p orbital along the axis of Vzz holds 0.60 electrons, and the two across it 0.58 each on average. These counts move charge from anions to cations, so they compare only between sites with like neighbours, and to about 0.03 electron. In our tests such counts followed large changes of a gradient, but not always those of about 10%."]}, "run_times": {"this_property": ["r²SCAN single point with electric field gradients (18 atoms, 175 k-points): 14 s on 4 vCPUs (AMD EPYC).", "r²SCAN single point (18 atoms, 175 k-points): 63 s on 4 vCPUs (Intel Xeon).", "Together these used 5.1 vCPU-minutes."]}}